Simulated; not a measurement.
{"formula": "BaMg2P2", "space_group": "Fddd", "property": "Bader charges", "method": {"name": "r²SCAN+rVV10, with Bader's analysis of the density", "program": "our DFT code", "known_error": "In our tests on over 100 crystals, our DFT code's and VASP's mean charges of an element differed by 0.01 e in the median, and by about 0.3 e at most, in perchlorates, where our DFT code's match a calculation with all the electrons."}, "notes": ["A Bader charge is not an oxidation state: in a salt it's usually smaller, and in an alloy it also counts how the atoms share the space.", "Our own script averages the atoms' charges, and gives any maximum of the density on a bond between two like atoms of a non-metal or metalloid to those atoms.", "The remaining notes are on the crystal's structure and ground state.", "The gap in r²SCAN+rVV10 is typically 20 to 30% too narrow, by our tests."], "structure": {"origin_choice": 2, "cell": {"a": 8.371, "b": 10.764, "c": 11.177}, "sites": [["Ba", "8a", 0.125, 0.125, 0.125], ["Mg", "16g", 0.125, 0.125, 0.4933], ["P", "16f", 0.125, 0.4247, 0.125]], "relaxed_in": "r²SCAN+rVV10", "starting_structure": "a calculated one from the Alexandria database"}, "values": {"mean_charges_e": {"Ba": 1.38, "Mg": 1.6, "P": -2.29}, "mean_basin_volumes_Å3": {"Ba": 29.3, "Mg": 6.5, "P": 41.8}}, "ground_state": {"method": "r²SCAN+rVV10", "program": "our DFT code", "energy_above_hull_meV_per_atom": 57, "magnetic_order": "none"}, "notes_on_the_results": {"notes": ["The remaining notes are on the crystal's structure and ground state.", "The crystal lies 57 meV per atom above another structure of this formula, one from the Materials Project in space group P-3m1."]}, "run_times": {"this_property": ["Our DFT code, r²SCAN+rVV10 single point with Bader charges (10 atoms, 192 k-points): 36 s on 4 vCPUs (Intel Xeon)."]}}